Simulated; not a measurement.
{"formula": "ScZrAu2", "space_group": "Pm", "property": "electric field gradients and quadrupole couplings", "method": {"name": "r²SCAN", "program": "dft", "known_error": "These runs use's own PAW data, which differ from the ground state's."}, "notes": ["The gradients are for atoms at rest. Vzz is the tensor's principal value of largest size. A coupling is the size of eQVzz/h, for the isotope's tabulated quadrupole moment Q (Stone, IAEA, INDC(NDS)-0833, 2021). A site's number counts its element's sites in the structure's order.", "Spin–orbit coupling is left out, which can move the gradients at and beside Au. In our tests it moved some heavy elements' by next to nothing, and Bi's in Bi₂Se₃ by over half."], "caution": "Some of these results are doubtful; see the notes after them.", "structure": {"cell": {"a": 3.465, "b": 4.432, "c": 5.472, "beta": 106.01}, "sites": [["Sc", "1a", 0, 0, 0], ["Zr", "1b", 0.2691, 0.5, 0.5713], ["Au", "1a", 0.7173, 0, 0.4618], ["Au", "1b", 0.5456, 0.5, 0.1057]], "relaxed_in": "r²SCAN", "starting_structure": "a calculated one, made by putting other elements into a structure from the Materials Project or the Crystallography Open Database and relaxing it with the learned potential PET-OMat"}, "values": {"sites": {"Sc": {"Vzz_1e21_V_per_m2": 0.78, "asymmetry": 0.56, "isotope": "45Sc", "quadrupole_coupling_size_MHz": 4.17, "highest_NQR_line_MHz": 0.864}, "Zr": {"Vzz_1e21_V_per_m2": 1.28, "asymmetry": 0.78, "isotope": "91Zr", "quadrupole_coupling_size_MHz": 5.45, "highest_NQR_line_MHz": 1.5}, "Au1": {"Vzz_1e21_V_per_m2": 23.6, "asymmetry": 0.22, "Vzz_axis": "at 86° to its shortest bond (to Sc)", "isotope": "197Au", "quadrupole_coupling_size_MHz": 313, "highest_NQR_line_MHz": 158}, "Au2": {"Vzz_1e21_V_per_m2": 29.4, "asymmetry": 0.43, "Vzz_axis": "at 87° to its shortest bond (to Zr)", "isotope": "197Au", "quadrupole_coupling_size_MHz": 389, "highest_NQR_line_MHz": 200}}}, "ground_state": {"method": "r²SCAN", "program": "dft", "energy_above_hull_meV_per_atom": 12, "magnetic_order": "none"}, "notes_on_the_results": {"notes": ["By Löwdin's projections in the DFT code, Au1's d orbitals hold 9.51 electrons, and dxy + dx²−y² − (dxz + dyz)/2 − dz² is −0.03, with z along the axis of Vzz; Au2's d orbitals hold 9.53 electrons, and dxy + dx²−y² − (dxz + dyz)/2 − dz² is −0.05, with z along the axis of Vzz. These counts move charge from anions to cations, so they compare only between sites with like neighbours, and to about 0.03 electron. A positive imbalance makes Vzz more positive, but uneven p orbitals, which aren't counted, often outweigh it.", "The gradient at Au1 and Au2 is less sure than the known error says. Those of linear gold(I) were 11 to 38% too small, and those of square-planar gold(III) up to 1.9 mm/s off, most of all where the measured one is near zero.", "At Sc and Zr, a coarser mesh of k-points may change the gradient by up to a quarter, or by 0.04 × 10²¹ V/m² where it is small."]}, "run_times": {"this_property": ["r²SCAN single point with electric field gradients (4 atoms, 12,672 k-points): 2.1 min on 16 vCPUs (Intel Xeon).", "r²SCAN single point with electric field gradients on a coarser k-mesh as a check (4 atoms, 4,992 k-points): 6.7 min on 4 vCPUs (Intel Xeon).", "r²SCAN single point (4 atoms, 2,520 k-points): 26 s on 16 vCPUs (AMD EPYC).", "Together these used 68 vCPU-minutes."]}}